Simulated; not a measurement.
{"formula": "Cr5O2(PO4)2", "space_group": "P-1", "property": "orbital make-up of the electronic states", "method": {"name": "r²SCAN+U (U = 1 eV on Cr), with Löwdin's projections of the states", "program": "our DFT code", "known_error": "In our tests on eleven compounds of Cr to Ni, VASP's U, which acts on other orbitals than our DFT code's, gave the d states 1 to 9 points more of the valence edge, in one made the lowest empty state another band's, and moved the d states' centre up by up to 0.4 eV and the anion's p down by up to 0.6 in the five where those were compared, while another choice of orbitals often changes a share by 10 to 60% of itself."}, "notes": ["Our DFT code projects the states on free atoms' orbitals, made orthogonal by Löwdin's method, and our own script averages over energy, so counts and shares are approximate.", "A shell's centre is the mean energy of the middle 80% of its filled states, over all its element's atoms, and its marks are the means around their 10% and 90% points. Its count includes its share of the bonds, so a formally empty shell has one too.", "What a shell has below the lowest energy that is counted, as in the 2s bands of N, O and F, is left out, so its count can be short.", "Energies are from the valence-band top, and states are counted down to −12 eV. A shell may have gaps between its marks, so its centre is a mean and needn't be a level. Weight in a distant band can pull a mark far out, and the centre too.", "The U lowers the filled states of the shell that it acts on and raises the empty ones, so these figures depend on its size.", "The shares of the highest filled and the lowest empty state are means over any states that are degenerate with them. Those within 0.3 eV can differ, since a flatter band nearby can outweigh that state.", "The rest of the states lies in shells that aren't named, such as most elements' outer s, or in no orbital, as between the atoms. Most metals' empty p shells aren't projected on, so their neighbours' counts and shares take in part of that weight.", "The remaining notes are on the crystal's structure and ground state.", "In our tests on oxides, the gap in r²SCAN with a U missed measured ones by 0.5 eV on average, and was about as often too wide as too narrow.", "r²SCAN+U can choose the wrong magnetic order, or give one to a crystal that really has none."], "caution": "The crystal's structure or ground state is in some doubt; see the notes after the results.", "values": {"filled_shells": {"Cr 3d": {"electrons_per_atom": 4.4, "centre_eV": -1.59, "lower_mark_eV": -5.6, "upper_mark_eV": -0.3}, "P 3p": {"electrons_per_atom": 1.1, "centre_eV": -7.6, "lower_mark_eV": -8.4, "upper_mark_eV": -4.6}, "O 2p": {"electrons_per_atom": 5.1, "centre_eV": -5.24, "lower_mark_eV": -8.3, "upper_mark_eV": -3.0}}, "shares_within_0.3_eV_of_the_valence_band_top_percent": {"Cr 3d": 81, "O 2p": 10, "the rest": 8}, "shares_within_0.3_eV_of_the_conduction_band_bottom_percent": {"Cr 3d": 74, "O 2p": 12, "P 3p": 1, "the rest": 13}, "shares_of_the_highest_filled_state_percent": {"Cr 3d": 82, "O 2p": 9, "the rest": 9}, "shares_of_the_lowest_empty_state_percent": {"Cr 3d": 69, "O 2p": 12, "P 3p": 1, "the rest": 18}}, "structure": {"cell": {"a": 5.259, "b": 5.38, "c": 7.866, "alpha": 96.45, "beta": 90.85, "gamma": 109.64}, "sites": [["Cr", "1a", 0, 0, 0], ["Cr", "2i", 0.1158, 0.2546, 0.6316], ["Cr", "2i", 0.2885, 0.6343, 0.0418], ["P", "2i", 0.4468, 0.158, 0.2896], ["O", "2i", 0.0515, 0.3246, 0.8783], ["O", "2i", 0.1872, 0.1048, 0.3909], ["O", "2i", 0.3173, 0.6323, 0.6106], ["O", "2i", 0.3737, 0.2531, 0.1168], ["O", "2i", 0.4926, 0.0991, 0.7625]], "relaxed_in": "r²SCAN+U (U = 1 eV on Cr)", "starting_structure": "a calculated one from the Open Quantum Materials Database"}, "ground_state": {"method": "r²SCAN+U", "program": "our DFT code", "energy_above_hull_meV_per_atom": 103, "magnetic_order": "antiferromagnetic"}, "notes_on_the_results": {"notes": ["The remaining notes are on the crystal's structure and ground state.", "The electrons with a U may settle in several states, and this is the lowest that a search found in this cell."]}, "run_times": {"this_property": ["Our DFT code, r²SCAN+U single point with density of states (34 atoms, 45 k-points, 539-point k-mesh for the density of states, spin-polarised): 5.1 min on 16 vCPUs (AMD EPYC)."]}}